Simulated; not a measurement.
{"formula": "ZrRhCu2", "space_group": "I4/mmm", "property": "optical response and colour of a metal", "method": {"name": "r²SCAN", "program": "dft", "known_error": "In our tests on 21 metals, its reflectance near 633 nm missed the measured one by 4 percentage points in the median, but by 19 to 28 in copper, TiN and AuAl₂, and in an earlier test by 38 in VN."}, "notes": ["The spectrum is that of independent particles, without local fields or spin–orbit coupling. The free electrons' damping isn't calculated, but taken as 0.1 eV. The transitions between bands are smeared by 0.1 eV, and their lifetimes, which would smooth peaks and dips, are left out.", "A reflectance is a flat surface's at normal incidence, and the colour is that of its mirror reflection in daylight. They and ε are means over polarisations. The film is free-standing and has that mean ε, and the sunlight is AM1.5G. The sphere is far smaller than the wavelength, and a value for a range is a mean over photon energy.", "r²SCAN puts the filled d bands of Cu too high, so any transitions from them begin too low, in a true metal by some tenths of an eV.", "The lowest plasmon is taken as the first energy at which ε₁ rises through zero with an ε₂ under 2, or under 5 if that zero is sharp. The strongest peak of energy loss can lie far higher. Over 8 eV ε₁ often grazes zero, so the plasmon can be many eV wide, and another zero could have counted. Its energy hasn't been tested against measurement."], "values": {"unscreened_plasma_energy_of_free_electrons_eV": 4.74, "least_unscreened_plasma_energy_over_polarisations_eV": 3.82, "polarisation_of_plasmon_and_onset": "across c", "lowest_plasmon_eV": 15.12, "interband_onset_eV": null, "reflectance_percent": {"450 nm": 56, "550 nm": 54, "633 nm": 49, "650 nm": 48}, "permittivity_at_633_nm": {"ε1": 20, "ε2": 19}, "interband_ε2": {"0.5 eV": 17, "0.75 eV": 13, "1 eV": 6.7, "1.25 eV": 8.2, "1.5 eV": 12, "2 eV": 20, "3 eV": 32, "5 eV": 9.5}, "colour_CIELAB": {"L*": 78, "a*": -2, "b*": -3, "C*": 4}, "sunlight_absorbed_by_an_opaque_piece_percent": 48, "daylight_through_a_10_nm_film_percent": 16, "width_of_hyperbolic_range_eV": 0.0, "absorption_of_a_small_sphere_in_water_um2_per_um3": {"400 to 700 nm": 6.7, "700 to 1350 nm": 4.5}, "mean_interband_ε2_from_800_to_2500_nm": 11}, "structure": {"cell": {"a": 3.745, "c": 8.239}, "sites": [["Zr", "2a", 0, 0, 0], ["Rh", "2b", 0, 0, 0.5], ["Cu", "4d", 0, 0.5, 0.25]], "relaxed_in": "r²SCAN", "starting_structure": "a calculated one from the Alexandria database"}, "ground_state": {"method": "r²SCAN", "program": "dft", "energy_above_hull_meV_per_atom": 2, "magnetic_order": "none"}, "notes_on_the_results": {"notes": ["The free electrons' plasma energy is 4.74 eV (5.1 across c and 3.8 along c). The plasmon is given for light polarised across c, where the crystal conducts best. That polarisation's ε₁ first rises through zero at 1.07 eV, but with an ε₂ of 10 that is too damped to count as a plasmon. The lowest zero that is sharp, or has little loss, is the plasmon at 15.12 eV. By axis, the lowest plasmons are: none under 8 eV (a zero at 1.07 eV is too damped) across c and 0.82 eV along c.", "Up to 8 eV, the mean ε₂ of the transitions between bands has a local peak of 34 at 3.1 eV. For light polarised across c, the ε₂ of the transitions between bands is already over 1 at 0.3 eV, the lowest energy that is looked at, so no onset is given. A clear window, in which it stays under 1 just above the plasmon, is looked for only where the plasmon lies under 5 eV.", "At 633 nm, depending on the polarisation, it reflects 52% across c and 43% along c, a contrast of 9 points.", "Between 0.5 and 5 eV, a small sphere of it in water absorbs with its most prominent peak at 1.04 eV, where its cross-section for each volume is 8.0 μm² per μm³ and ε is −2.1 + 10i for the polarisation that absorbs most. By 5 eV that cross-section has risen further, to 55. The sphere's plasmon needs ε₁ near −3.5 and a small ε₂.", "From 0.83 eV to 1.06 eV, ε₁ is negative for one polarisation and positive for another, and that is the widest of several such stretches. But to count as hyperbolic it has to be larger in size than ε₂ in both, and no such range is 0.05 eV wide. Within that stretch it comes nearest at 0.91 eV, where ε is −13 + 14i across c and 4.7 + 4.7i along c."]}, "run_times": {"this_property": ["r²SCAN single point with independent-particle optics (4 atoms, 1,024 k-points, 29 empty bands, k·p interpolation between the k-points): 4.0 min on 4 vCPUs (AMD EPYC)."]}}